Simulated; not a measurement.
{"formula": "Sr2Ca6Ni", "space_group": "Fm-3m", "property": "magnetic ground state among collinear orders", "method": {"name": "r²SCAN", "program": "dft", "known_error": "On metals of V to Ni other than oxides and halides in our tests, it told rightly whether a magnet has a net moment or is an antiferromagnet in 82 of 96, made strong magnets' net moments 14% too large on average, and gave moments to 13 of 22 that have no magnetic order. Its competing phases and elements may have used any of our builds. Put on one zero, their energies agreed within 0.13 meV per atom in nine of ten, but about one magnetic run in fifty ended in another state."}, "notes": ["The moments are spins alone, and a site's is that within a sphere whose radius is about 0.4 of its atom's shortest bond.", "Moments that are too large can reverse the polarisation's sign, as they do in iron.", "In our tests r²SCAN made most magnetic metals' net moments too large, a few by over half. A weak moment can be several times too large, and even a large one may not be real."], "caution": "Some of these results are doubtful; see the notes after them.", "structure": {"cell": {"a": 11.397}, "sites": [["Sr", "8c", 0.25, 0.25, 0.25], ["Ca", "24e", 0.244, 0, 0], ["Ni", "4a", 0, 0, 0]], "relaxed_in": "r²SCAN", "starting_structure": "a calculated one from the Alexandria database"}, "values": {"magnetic_order": "ferromagnetic", "kind_of_order_is_decided_in_this_method": true, "net_moment_μB_per_formula_unit": 1.17, "magnetisation_T": 0.037, "site_moments_μB": {"Sr": 0.09, "Ni": 0.13}, "spin_polarisation_at_fermi_level_percent": -2, "list_of_orders": [{"order": "parallel spins", "energy_meV_per_magnetic_atom": 0}, {"order": "no moments", "energy_meV_per_magnetic_atom": 45}]}, "ground_state": {"method": "r²SCAN", "program": "dft", "energy_above_hull_meV_per_atom": 18}, "notes_on_the_results": {"notes": ["By their coarse meshes of k-points, the list's energies can be several meV off.", "The polarisation is averaged over about 0.1 eV, and is negative since it favours the minority spin.", "This is the lowest state found from four collinear starts. The list's distances and energies, per Ni, are from rougher runs with fewer k-points, on the structure relaxed from parallel spins. With the two compared states relaxed and with the full k-points, the best other state lies 41 meV per Ni higher. Most of the moment lies outside the spheres of the atoms that count as magnetic, so these energies aren't couplings between those atoms' spins."]}}